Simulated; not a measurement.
{"formula": "ZnBeTe2", "space_group": "Pmn2_1", "property": "point defect", "of": {"defect": "Zn on Te's site", "site": ["Te", "2a", 0, 0.8625, 0.229]}, "method": {"name": "DD-RSH-CAM supercell at one k-point, with the atoms held where r²SCAN+rVV10 left them after a search in PBEsol, and corrected for its size", "program": "VASP 6.6.1, with our DFT code for the band gap and the permittivities, and pydefect 0.10.1 for the correction"}, "notes": ["Charges from +2 to −4 were calculated, in a supercell of 48 atoms whose images lie 10.2 Å apart. There, at one mean-value k-point, away from Γ, VASP relaxed 23 defect structures with PBEsol, and then, with r²SCAN+rVV10, the best at each charge that the defect held. A relaxation stops, often at its first step in the second functional, once it is predicted to gain under 4 meV more in the first or 8 meV in the second, and that gain is counted. One that runs out of steps may have up to 50 meV left. The size correction (after Kumagai and Oba) uses a static permittivity of 9.2 to 9.4 by axis. Of two sites it is on the one that is lowest at a charge of −4, by 1.19 eV in PBEsol. Its other charges were started only there, and on another site its levels may differ.", "VASP then ran DD-RSH-CAM on seven of the defect's structures and on the perfect cell, with the atoms held. Those are the states that were stable in r²SCAN or might become so, and the hybrid hasn't tested any other charge. The valence-band top is the perfect cell's highest level, moved by r²SCAN's step from its k-point to the true top, and the gap of 2.9 eV is DD-RSH-CAM's by our DFT code. These values leave out spin–orbit coupling, which narrows the ground state's gap by 0.25 eV. DD-RSH-CAM's share of exact exchange falls from 100% at short range to 14% at long range, which is the inverse of the crystal's electronic permittivity, and is half way between at 0.4 Å.", "Only the nearest neighbours are listed, so longer bonds may be left out.", "The remaining notes are on the crystal's structure and ground state.", "The gap in r²SCAN+rVV10 is typically 20 to 30% too narrow, by our tests.", "With spin–orbit coupling a gap in r²SCAN+rVV10 is usually too narrow, so it needn't be nearer the real one than the gap without."], "values": {"host_band_gap_eV": 2.87, "stable_charges": [2, 1, 0, -1, -2], "transition_levels": [{"charges": "+2/+1", "above_valence_band_eV": 0.64, "below_conduction_band_eV": 2.24}, {"charges": "+1/0", "above_valence_band_eV": 1.29, "below_conduction_band_eV": 1.59}, {"charges": "0/-1", "above_valence_band_eV": 1.66, "below_conduction_band_eV": 1.21}, {"charges": "-1/-2", "above_valence_band_eV": 2.07, "below_conduction_band_eV": 0.8}]}, "structure": {"cell": {"a": 4.134, "b": 8.298, "c": 5.859}, "sites": [["Zn", "2a", 0, 0.1342, 0], ["Be", "2a", 0, 0.6169, 0.0014], ["Te", "2a", 0, 0.3887, 0.2672], ["Te", "2a", 0, 0.8625, 0.229]], "relaxed_in": "r²SCAN+rVV10", "starting_structure": "a calculated one from the Alexandria database"}, "ground_state": {"method": "r²SCAN+rVV10", "program": "our DFT code", "energy_above_hull_meV_per_atom": 13, "magnetic_order": "none"}, "notes_on_the_results": {"notes": ["As the Fermi level rises through the gap, the defect's charge goes from +2 to +1, then 0, then −1, then −2. (+2/+1) lies 0.64 eV above the valence-band top and 2.24 eV below the conduction-band bottom. (+1/0) lies 1.29 eV above the valence-band top and 1.59 eV below the conduction-band bottom. (0/−1) lies 1.66 eV above the valence-band top and 1.21 eV below the conduction-band bottom. (−1/−2) lies 2.07 eV above the valence-band top and 0.80 eV below the conduction-band bottom.", "Counting from the valence-band top, the study from r²SCAN+rVV10's energies, in HSE06's gap of 2.6 eV, has (+2/+1) at 0.34 eV; (+1/0) at 0.80 eV; (0/−1) at 1.34 eV; (−1/−2) at 1.77 eV. That puts (+2/+1) 2.29 eV, (+1/0) 1.83 eV, (0/−1) 1.28 eV and (−1/−2) 0.85 eV below HSE06's conduction-band bottom.", "At a charge of −2, it has 1 Be at 2.14 Å and 3 Zn at 2.39 to 2.52 Å, where Te had 1 Be at 2.44 Å and 3 Zn at 2.61 Å, and lies 0.6 Å off the site, and one Zn atom has moved 1.3 Å towards the defect's site. At a charge of −1, with one unpaired electron and 65% of the atoms' spin on two Zn and one Be, it has 1 Be at 2.22 Å and 3 Zn at 2.43 to 2.62 Å, where Te had 1 Be at 2.44 Å and 3 Zn at 2.61 Å, and lies 0.4 Å off the site, and one Zn atom has moved 1.3 Å off its site. At a charge of 0, it has 1 Be at 2.26 Å and 3 Zn at 2.52 to 2.66 Å, where Te had 1 Be at 2.44 Å and 3 Zn at 2.61 Å, and lies 0.4 Å off the site, and one Zn atom has moved 1.0 Å off its site. At a charge of +1, with one unpaired electron and 69% of the atoms' spin on one Be and two Zn, it has 1 Be at 2.34 Å and 2 Zn at 2.50 to 3.03 Å, where Te had 1 Be at 2.44 Å and 3 Zn at 2.61 Å (of which 1 Zn is now 3.12 Å away), and lies 0.3 Å off the site. At a charge of +2, it has 1 Be at 2.53 Å and 2 Zn at 2.72 to 2.79 Å, where Te had 1 Be at 2.44 Å and 3 Zn at 2.61 Å (of which 1 Zn is now 3.84 Å away), and lies 0.7 Å off the site."], "on_the_method": {"known_error": "This sort of defect wasn't checked systematically, but donors' levels deeper than 0.1 eV were 0.4 eV from measured ones on average, and anion vacancies' 0.2 eV."}}, "run_times": {"this_property": ["Our DFT code, r²SCAN DFPT permittivity and Born charges with their ground state (8 atoms, 80 k-points, 350-point k-mesh for the density and further k-points of its own for the field's response): 47 s on 16 vCPUs (AMD EPYC).", "Our DFT code, RPA@r²SCAN dielectric matrix at one q-point with its ground state (8 atoms, 4 k-points, 838 empty bands, 150 eV screening cutoff): 28 s on 16 vCPUs (Intel Xeon).", "Our DFT code, DD-RSH-CAM single point (8 atoms, 64 k-points): 49 s on 16 vCPUs (Intel Xeon).", "Our DFT code, DD-RSH-CAM's screened stand-in single point with band energies (8 atoms, 64 k-points, bands at 1 k-point): 76 s on 16 vCPUs (Intel Xeon).", "Our DFT code, r²SCAN single point, 2 runs (8 atoms): 7 s (48 k-points) and 15 s (210 k-points) on 4 vCPUs (AMD EPYC).", "Our DFT code, r²SCAN single point with band energies, 2 runs (8 atoms, 48 k-points): 13 s (bands at 18 k-points) and 26 s (bands at 87 k-points) on 4 vCPUs (AMD EPYC).", "Our DFT code, HSE06 single point with band energies (8 atoms, 64 k-points, bands at 1 k-point): 46 s on 16 vCPUs (Intel Xeon).", "Our DFT code, r²SCAN single point with band energies (8 atoms, 108 k-points, bands at 4 k-points): 11 s on 4 vCPUs (Intel Xeon).", "Our DFT code, r²SCAN DFPT Γ-point phonons, permittivity and Born charges with their ground state (8 atoms, 80 k-points, 350-point k-mesh for the density and further k-points of its own for the field's response): 74 s on 16 vCPUs (Intel Xeon).", "pydefect, finite-size charge corrections, 38 runs: 1 to 4 s each on 4 vCPUs (AMD EPYC), summing to 97 s.", "Its runs, timed or not, include those on the perfect crystal, and the semilocal search for the defect's structures."]}}